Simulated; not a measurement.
{"formula": "Bi2NbO5F", "space_group": "Pca2_1", "property": "electronic permittivity and Born charges", "method": {"name": "HSE06 perturbation theory, with the ions held, on the structure from r²SCAN", "program": "dft", "known_error": "In our tests of HSE06 on 19 crystals without moments, the electronic permittivity was typically 2% from the measured one, and at worst 35% too low."}, "notes": ["The indices and the reflectance, at normal incidence, hold well below the gap and above the vibrations, and the polarisability is by Clausius and Mossotti's relation. A single permittivity is a mean over directions, and the single index and the reflectance follow from the mean electronic permittivity. The principal indices are listed lowest first, and the birefringence is their spread.", "Tensors have x along a and y in the plane of a and b, and a Born tensor is that of the atom at its site's listed position, with a row for each direction of the field. An element's sites are numbered in the structure's order.", "The structure's stability wasn't tested in HSE06.", "The values leave out spin–orbit coupling.", "The remaining notes are on the crystal's structure and ground state.", "With spin–orbit coupling a gap in r²SCAN is usually too narrow, so it needn't be nearer the real one than the gap without."], "caution": "The crystal's structure or ground state is in some doubt; see the notes after the results.", "values": {"electronic_permittivity": 5.2, "refractive_index": 2.28, "principal_refractive_indices": [2.169, 2.321, 2.346], "birefringence": 0.177, "reflectance_below_the_gap": 0.152, "electronic_polarisability_Å3_per_formula_unit": 17.1, "electronic_permittivity_tensor": [[5.5, 0, 0], [0, 4.7, 0], [0, 0, 5.39]], "born_charges_e": [{"site": "Bi1", "mean": 4.64, "tensor": [[4.93, -0.09, 0.1], [0.08, 4.32, -0.17], [0.1, -0.06, 4.68]]}, {"site": "Bi2", "mean": 4.49, "tensor": [[4.88, 0.6, 0.16], [0.89, 3.78, -0.28], [0.23, -0.02, 4.8]]}, {"site": "Nb", "mean": 7.51, "tensor": [[8.43, 0.01, 0.58], [0.34, 6.18, -0.42], [-0.38, -0.31, 7.9]]}, {"site": "O1", "mean": -2.8, "tensor": [[-2.29, 1.17, 0.09], [0.98, -3.99, 0.55], [0.27, 0.4, -2.1]]}, {"site": "O2", "mean": -3.19, "tensor": [[-3.76, 0.47, -1.95], [0.62, -2.16, -0.01], [-1.95, -0.1, -3.66]]}, {"site": "O3", "mean": -3.24, "tensor": [[-4.33, 0.01, 2.6], [0.04, -1.37, -0.11], [2.63, 0, -4.03]]}, {"site": "O4", "mean": -2.75, "tensor": [[-2.99, -0.34, 0.22], [-0.13, -2.28, 0.18], [-0.22, 0.18, -2.99]]}, {"site": "O5", "mean": -2.73, "tensor": [[-3.04, 0.1, -0.08], [0.02, -2.2, -0.01], [-0.14, -0.01, -2.97]]}, {"site": "F", "mean": -1.91, "tensor": [[-1.82, 0.34, 0.07], [0.44, -2.28, 0.08], [0, 0.01, -1.64]]}]}, "structure": {"cell": {"a": 5.422, "b": 16.678, "c": 5.421}, "sites": [["Bi", "4a", 0.0035, 0.0757, 0], ["Bi", "4a", 0.0241, 0.5769, 0.463], ["Nb", "4a", 0.0099, 0.7495, 0.0049], ["O", "4a", 0.0726, 0.6399, 0.0295], ["O", "4a", 0.2129, 0.7818, 0.3066], ["O", "4a", 0.219, 0.2495, 0.2388], ["O", "4a", 0.2397, 0.5005, 0.733], ["O", "4a", 0.2486, 0.9963, 0.7582], ["F", "4a", 0.0476, 0.1205, 0.5166]], "relaxed_in": "r²SCAN", "starting_structure": "a calculated one from the Alexandria database"}, "ground_state": {"method": "r²SCAN", "program": "dft", "energy_above_hull_meV_per_atom": 0, "magnetic_order": "none"}, "notes_on_the_results": {"notes": ["The remaining notes are on the crystal's structure and ground state.", "The ground state's band edges weren't searched for again with spin–orbit coupling, so its gap with that may be too wide.", "Without spin–orbit coupling, a wide gap in r²SCAN of an oxide of Bi is typically within about 10% of the measured edge of absorption."]}, "run_times": {"this_property": ["HSE06 single point (36 atoms, 12 k-points): 53 s on 16 vCPUs (Intel Xeon).", "HSE06 DFPT permittivity and Born charges with their ground state (36 atoms, 12 k-points, further k-points of its own for the field's response): 4.3 min on 32 vCPUs (Intel Xeon).", "Together these used 2.5 vCPU-hours."]}}